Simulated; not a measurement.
{"formula": "K3B6O10Br", "space_group": "R3m", "property": "the band gap in the modified Becke–Johnson potential, a semilocal stand-in for a hybrid", "method": {"name": "the mBJ potential, starting from the crystal as relaxed in r²SCAN", "program": "VASP 6.6.1", "in_general": "Tran and Blaha's potential (2009) is made for gaps. It is self-consistent on the ground state's structure and magnetic order, without spin–orbit coupling. In our tests against measured gaps, it erred by 0.2 eV without bias for 29 common s–p semiconductors, where r²SCAN was 0.55 too low. mBJ averaged 0.7 too low for wide-gap insulators, 0.4 for empty d shells and 1.3 for copper(I). Open d shells can be far off. VASP gives the potential and its levels, and our own scripts find the band edges."}, "structure": {"cell": {"a": 10.114, "c": 8.859}, "sites": [["K", "9b", 0.1527, 0.8473, 0], ["B", "9b", 0.1501, 0.8499, 0.5538], ["B", "9b", 0.2461, 0.7539, 0.3359], ["O", "3a", 0, 0, 0.6624], ["O", "9b", 0.2222, 0.7778, 0.4928], ["O", "18c", 0.1002, 0.4328, 0.2572], ["Br", "3a", 0, 0, 0.2205]], "relaxed_in": "r²SCAN", "starting_structure": "a measured one from the Crystallography Open Database"}, "values": {"band_gap_in_mBJ_in_eV": null, "excess_of_the_least_direct_gap_over_the_band_gap_in_mBJ_in_eV": null}, "notes_on_the_results": {"notes": ["Band gap in mBJ, by VASP, on the structure that r²SCAN gave: not settled, since its levels did not come out the same twice. On its self-consistent mesh alone it had a gap of 8.35 eV, which can't be trusted and isn't counted."]}, "run_times": {"this_calculation": ["VASP, mBJ ground state and band-edge search, with its SCF unconverged, 2 runs (20 atoms, 54 k-points): 14 to 19 min each on 16 vCPUs (AMD EPYC)."]}}